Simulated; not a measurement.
{"formula": "La7RuCl12", "space_group": "R-3", "property": "Mössbauer parameters", "of": {"nucleus": "99Ru"}, "method": {"name": "r²SCAN+rVV10", "program": "dft", "known_error": "In our tests its isomer shifts missed 11 measured ones by 0.06 mm/s on average, of a range of 1.9."}, "notes": ["The parameters are for atoms at rest. Velocities are for the γ ray of 89.4 keV. The coupling is eQVzz, for the excited level's tabulated quadrupole moment Q of +231 mb (Stone, IAEA, INDC(NDS)-0833, 2021).", "The hyperfine field rests on the calculated magnetic order, leaves out its orbital and dipolar parts, which can be as large, and isn't given as a value. In our tests on two oxides, with parallel spins, it was 0.9 and 2.9 times the measured one.", "The isomer shift is against Ru metal, from the density at the nucleus by a straight line that is fitted to the measured shifts of 11 sites. Four of those are complex ions, which we calculated in salts of our own choice. We haven't compared this nucleus's calculated couplings with measured ones.", "The gradients are those of the magnetic state, whose order, uneven filling of the orbitals or slight distortion can give a site a gradient or an asymmetry that the structure's symmetry forbids.", "The gradient at Ru depends on how its open d shell is filled, which spin–orbit coupling, left out here, can change. In our tests on four salts of Fe with nearly degenerate d orbitals, the splittings were mostly 1.6 to 3 times too large.", "The remaining notes are on the crystal's structure and ground state.", "r²SCAN+rVV10 can choose the wrong magnetic order, or give one to a crystal that really has none."], "caution": "The crystal's structure or ground state is in some doubt; see the notes after the results.", "structure": {"cell": {"a": 14.895, "c": 9.845}, "sites": [["La", "3a", 0, 0, 0], ["La", "18f", 0.0337, 0.165, 0.3304], ["Ru", "3b", 0, 0, 0.5], ["Cl", "18f", 0.0294, 0.5773, 0.16], ["Cl", "18f", 0.0399, 0.184, 0.8506]], "relaxed_in": "r²SCAN+rVV10", "starting_structure": "a calculated one from the Alexandria database"}, "values": {"sites": {"Ru": {"isomer_shift_mm_per_s": 0.64, "quadrupole_coupling_mm_per_s": -0.25, "Vzz_1e21_V_per_m2": -3.18, "asymmetry": 0, "Vzz_axis": "along c", "contact_hyperfine_field_T": null}}}, "ground_state": {"method": "r²SCAN+rVV10", "program": "dft", "energy_above_hull_meV_per_atom": 88, "magnetic_order": "antiferromagnetic", "kind_of_order_is_decided_in_this_method": false}, "notes_on_the_results": {"notes": ["At Ru the calculation gives a contact hyperfine field of size 12.4 T.", "By Löwdin's projections, Ru's d orbitals hold 7.38 electrons, and dxy + dx²−y² − (dxz + dyz)/2 − dz² is −0.02, with z along the axis of Vzz. These counts move charge from anions to cations, so they compare only between sites with like neighbours, and to about 0.03 electron. A positive imbalance makes Vzz more positive, but uneven p orbitals, which aren't counted, often outweigh it.", "The remaining notes are on the crystal's structure and ground state.", "The crystal's relaxation moved far from the starting structure.", "Against the structure on which the magnetic orders were first compared, the lowest one's relaxation shifts atoms by up to 0.06 Å.", "In r²SCAN+rVV10, a gap as narrow as this crystal's is often half the real one, or less."]}, "run_times": {"this_property": ["r²SCAN+rVV10 single point with electric field gradients (40 atoms, 81 k-points, spin-polarised): 3.8 min on 16 vCPUs (Intel Xeon).", "r²SCAN+rVV10 single point (40 atoms, 81 k-points, spin-polarised): 3.3 min on 16 vCPUs (Intel Xeon).", "Together these used 1.9 vCPU-hours."]}}